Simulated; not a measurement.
{"formula": "La2Co2Cu", "space_group": "Immm", "property": "magnetic ground state among collinear orders", "method": {"name": "r²SCAN", "program": "dft", "known_error": "On metals of V to Ni other than oxides and halides in our tests, it told rightly whether a magnet has a net moment or is an antiferromagnet in 82 of 96, made strong magnets' net moments 14% too large on average, and gave moments to 13 of 22 that have no magnetic order. Its competing phases and elements may have used any of our builds. Put on one zero, their energies agreed within 0.13 meV per atom in nine of ten, but about one magnetic run in fifty ended in another state."}, "notes": ["The moments are spins alone, and a site's is that within a sphere whose radius is about 0.4 of its atom's shortest bond.", "r²SCAN puts the magnetic metals Cr, Fe and Co too low in energy beside many of their compounds, so one that has been made can seem unstable, most of all where that element is among its competing phases.", "Plain r²SCAN's moments in the antiferromagnetic metals that we tested were about right where the measured ones are large, but 1 to 2 μB too high where those are about 2 μB or less. Plain r²SCAN also gives moments, small or large, to many metals that have no magnetic order."], "caution": "Some of these results are doubtful; see the notes after them.", "values": {"magnetic_order": "antiferromagnetic", "kind_of_order_is_decided_in_this_method": true, "net_moment_μB_per_formula_unit": 0.0, "site_moments_μB": {"La": [0.08, -0.08], "Co": [1.5, -1.5]}, "list_of_orders": [{"order": "the ground state's order (spins opposed in none of the Co–Co pairs at 2.27 Å, none at 2.87 Å, all at 4.49 Å and half at 4.89 Å)", "energy_meV_per_magnetic_atom": -47}, {"order": "spins opposed in none of the Co–Co pairs at 2.27 Å, none at 2.87 Å, none at 4.49 Å and all at 4.89 Å", "energy_meV_per_magnetic_atom": -30}, {"order": "parallel spins", "energy_meV_per_magnetic_atom": 0}, {"order": "spins opposed in none of the Co–Co pairs at 2.27 Å, all at 2.87 Å, none at 4.49 Å and half at 4.89 Å", "energy_meV_per_magnetic_atom": 33}, {"order": "spins opposed in all of the Co–Co pairs at 2.27 Å, none at 2.87 Å, all at 4.49 Å and half at 4.89 Å (1.0 μB on Co)", "energy_meV_per_magnetic_atom": 94}]}, "structure": {"cell": {"a": 4.6, "b": 4.805, "c": 9.018}, "sites": [["La", "4i", 0, 0, 0.3108], ["Co", "4g", 0, 0.2476, 0], ["Cu", "2b", 0, 0.5, 0.5]], "relaxed_in": "r²SCAN", "starting_structure": "a calculated one from the Alexandria database"}, "ground_state": {"method": "r²SCAN", "program": "dft", "energy_above_hull_meV_per_atom": 89}, "notes_on_the_results": {"notes": ["By their coarse meshes of k-points, the list's energies can be several meV off.", "The crystal's relaxation moved far from the starting structure.", "The crystal's relaxation began in space group C2/m with 5 atoms in the primitive cell, and ended within 0.03 Å of the higher symmetry of space group Immm.", "Spins are parallel out to 2.43 Å, and opposed in all of the Co–Co pairs at 4.60 Å and in none at 4.80 Å. The spins form alternating (101) layers, 4.1 Å apart.", "This is the lowest state found from 20 collinear starts. The list's distances and energies, per Co, are from rougher runs with fewer k-points, on one structure from earlier in the search, far from the final one. With the two compared states relaxed and with the full k-points, this state lies 30 meV per Co below parallel spins. The list leaves out further states, from +34 up.", "In its magnetic order, a distortion strains the crystal by up to 0.2%, which is averaged out in the structure that is given."]}}